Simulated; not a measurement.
{"formula": "(NH4)2Fe(SO4)2·6H2O", "space_group": "P2_1/c", "property": "magnetic ordering temperature, exchange couplings and magnons", "method": {"name": "r²SCAN+U+rVV10 (U = 2.5 eV on Fe) fit to collinear orders' energies, with a classical Monte Carlo", "program": "The DFT code and UppASD 6.0.2", "known_error": "On oxides and fluorides with a U it was mostly too low, and came within a quarter of the measured ordering temperature for 7 of 9 in our first test but only 1 of 11 in a second, where it gave 0.1 to 2 times the measured one, and it was far too high for a ferromagnetic iodide."}, "notes": ["These values belong to the calculated collinear order, which may well not be the real one, and another order would have others.", "The couplings are from the energies of collinear orders, with the relaxed crystal held. 13 runs were made, in cells of up to 156 atoms. The k-meshes have 8 to 20 points.", "The model leaves out anisotropy, which can hold a collinear order against a small gain.", "The Curie–Weiss temperature is much rougher than an ordering temperature, and can have the wrong sign where couplings compete.", "A coupling's neighbours are the number of such pairs that an atom of its first site has, on average.", "With the same couplings, quantum spins S would have mean-field and Curie–Weiss temperatures (S + 1)/S times as large as these classical ones.", "With a U the couplings and magnons may still be too strong. Classical spins order too low, which can hide that in the temperature.", "The remaining notes are on the crystal's structure and ground state.", "In our tests on oxides, the gap in r²SCAN with a U missed measured ones by 0.5 eV on average, and was about as often too wide as too narrow.", "r²SCAN+U+rVV10 can choose the wrong magnetic order, or give one to a crystal that really has none."], "caution": "Some of these results are doubtful; see the notes after them.", "values": {"curie_temperature_K": null, "mean_field_temperature_K": null, "curie_weiss_temperature_K": 0.019, "model_keeps_the_order": false, "magnon_bandwidth_meV": null, "mean_spins_with_what_they_induce_μB": {"Fe": 4.0}, "chief_couplings": [{"pair": "Fe–Fe", "distance_Å": 6.25, "neighbours": 2, "J_meV": 0.01}, {"pair": "Fe–Fe", "distance_Å": 7.63, "neighbours": 4, "J_meV": -0.01}, {"pair": "Fe–Fe", "distance_Å": 8.99, "neighbours": 4, "J_meV": 0.0}, {"pair": "Fe–Fe", "distance_Å": 9.05, "neighbours": 2, "J_meV": 0.0}]}, "measured": ["Measured: Curie-Weiss temperature 2 K.", "Measured: Curie-Weiss temperature -3 K (magnetic susceptibility)."], "structure": {"cell": {"a": 6.25, "b": 12.287, "c": 9.055, "beta": 106.99}, "sites": [["N", "4e", 0.3549, 0.1597, 0.6443], ["H", "4e", 0.0051, 0.6922, 0.6452], ["H", "4e", 0.0626, 0.5994, 0.7712], ["H", "4e", 0.1005, 0.1188, 0.2659], ["H", "4e", 0.1923, 0.1692, 0.5768], ["H", "4e", 0.3235, 0.0903, 0.2264], ["H", "4e", 0.3277, 0.6494, 0.5258], ["H", "4e", 0.3445, 0.5602, 0.4079], ["H", "4e", 0.3788, 0.0793, 0.679], ["H", "4e", 0.3889, 0.2098, 0.7387], ["H", "4e", 0.4565, 0.1794, 0.5766], ["Fe", "2a", 0, 0, 0], ["S", "4e", 0.265, 0.6279, 0.0844], ["O", "4e", 0.0309, 0.1172, 0.8341], ["O", "4e", 0.0545, 0.6729, 0.1046], ["O", "4e", 0.1671, 0.1122, 0.1813], ["O", "4e", 0.2187, 0.5583, 0.9471], ["O", "4e", 0.3079, 0.571, 0.5051], ["O", "4e", 0.3847, 0.5635, 0.2235], ["O", "4e", 0.4134, 0.7201, 0.07]], "relaxed_in": "r²SCAN+U+rVV10 (U = 2.5 eV on Fe)", "starting_structure": "a measured one from the Crystallography Open Database"}, "ground_state": {"method": "r²SCAN+U+rVV10", "program": "dft", "energy_above_hull_meV_per_atom": 0, "magnetic_order": "ferromagnetic", "kind_of_order_is_decided_in_this_method": false}, "notes_on_the_results": {"notes": ["They are fitted to E = −Σ J e·e over pairs of unit vectors, so a positive J favours parallel spins. There are 5 couplings, out to 9.4 Å, which take in those of longer bonds. Of the couplings, 1 is too small to tell from none, and taken as none. The fit misses the energies by 0.00 meV per spin, where those energies span 0.05 meV per spin.", "All of one atom's couplings add up to: Fe 0.00 meV.", "Cooled in UppASD, the model ends in another collinear order, 0.02 meV per spin below this order. That gain is 90.5% of the cooled state's energy. In that state the Fe–Fe pairs at 7.63 Å that are parallel in this order have a mean cosine of −1.00, and the Fe–Fe pairs at 8.99 Å that are parallel in this order have a mean cosine of −1.00.", "In a classical Monte Carlo (UppASD) the cooled state orders at 0.13 K, against 0.19 K in mean field. Since that state isn't the collinear order that was calculated, neither of its temperatures is given as a value.", "The remaining notes are on the crystal's structure and ground state.", "The magnetic order is undecided, since the lowest states are too close to rank with confidence."]}, "run_times": {"this_property": ["r²SCAN+U+rVV10 single point, 13 runs (spin-polarised): from 17 s (78 atoms, 20 k-points) to 75 s (156 atoms, 8 k-points) on 16 vCPUs (Intel Xeon), summing to 10 min.", "UppASD, classical Heisenberg Monte Carlo temperature scan with the model's ground state (2 spins and 12 couplings per cell, supercells of some thousands of spins): 29 s on 16 vCPUs (AMD EPYC).", "Together these used 2.9 vCPU-hours."]}}